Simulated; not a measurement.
{"formula": "Cs3TeO4F", "space_group": "P-43m", "property": "band gap under pressure", "method": {"name": "r²SCAN+rVV10, from cells of slightly less and more volume with the shape and atoms relaxed, at 0 K", "program": "dft", "known_error": "In our tests of r²SCAN on nine mostly stiff crystals without moments, the gap's dE/d ln V was on average 1.0 eV from the measured one and its dE/dP 7 meV per GPa, though a soft crystal's error per GPa can be many times that."}, "notes": ["The slopes leave out spin–orbit coupling, which can change them.", "The remaining notes are on the crystal's structure and ground state.", "The gap in r²SCAN+rVV10 is typically 20 to 30% too narrow, by our tests."], "caution": "Some of these results are doubtful; see the notes after them.", "values": {"gap_slope_with_pressure_meV_per_GPa": 10.4, "gap_slope_with_log_volume_eV": -0.28, "least_direct_gap_slope_with_log_volume_eV": -0.31, "hydrostatic_bulk_modulus_GPa": 27.0}, "structure": {"cell": {"a": 6.117}, "sites": [["Cs", "3c", 0, 0.5, 0.5], ["Te", "1a", 0, 0, 0], ["O", "4e", 0.1719, 0.1719, 0.1719], ["F", "1b", 0.5, 0.5, 0.5]], "relaxed_in": "r²SCAN+rVV10", "starting_structure": "a calculated one, made by putting other elements into a structure from the Materials Project or the Crystallography Open Database and relaxing it with the learned potential PET-OMat"}, "ground_state": {"method": "r²SCAN+rVV10", "program": "dft", "energy_above_hull_meV_per_atom": 23, "band_gap_eV": 3.78, "band_gap_with_spin_orbit_eV": 3.75, "magnetic_order": "none"}, "notes_on_the_results": {"notes": ["With 2% less and more volume (steps of 0.02 in ln V), and the shape and atoms relaxed, the pressure changes by +0.57 and −0.51 GPa, which is a bulk modulus of 27.0 GPa.", "The r²SCAN+rVV10 gap changes by +6 meV when squeezed and by −6 meV when stretched, so dE/d ln V is −0.28 eV and dE/dP is 10.4 meV per GPa.", "The least direct gap changes by +6 meV when squeezed and by −6 meV when stretched, so its dE/d ln V is −0.31 eV and its dE/dP is 11.6 meV per GPa.", "A slope of under 1 eV in the volume is within the method's error, so even its sign is unsure."]}, "run_times": {"this_property": ["r²SCAN+rVV10 relaxation in a fixed cell, 3 runs (9 atoms, 256 k-points): from 5 s (1 step) to 11 s (3 steps) on 16 vCPUs (Intel Xeon), summing to 24 s.", "r²SCAN+rVV10 single point with band energies, 3 runs (9 atoms, 54 k-points, bands at 26 k-points): 13 s each on 4 vCPUs (Intel Xeon), summing to 39 s.", "Together these used 9.0 vCPU-minutes."]}}